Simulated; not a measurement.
{"material": "amorphous Zr₀.₆Nb₀.₄O₂.₂ on GaN", "family": "amorphous insulators on GaN and silicon carbide", "design": {"channel": "GaN", "host": "Zr", "guest": "Nb", "share": 0.4, "nitrogen": 0}, "what": "one periodic stack of amorphous Zr₀.₆Nb₀.₄O₂.₂ and GaN(0001), with two interfaces", "formula": "Ga120Nb14Zr21H18N120O86", "method": "Quenched from the melt with the learned potential PET-MAD, and partly relaxed in r²SCAN with the channel's inner planes held. The barriers use this stack's line-up, HSE06 edges for the channel, and dielectric-dependent PBE0 edges for the vibrating glass. The channel is two mirrored halves, whose backs are capped with hydrogen and face each other across a gap.", "check_against_measurements": {"summary": "Barriers for holes were compared with 18 photoemission values from three groups, mostly of simple oxides on GaN. A change of insulator within one group's values was 0.63 eV off, against 1.03 eV for predicting no change, but among the metal oxides alone it was hardly better than predicting no change. Barriers for electrons failed the same check (1.6 eV off, no better than no change), and oxynitrides, the interface's own dipole and the other properties are unchecked.", "properties": {"barrier for holes": {"bar": "missed, with an error in a change of 0.63 eV, where 0.5 was allowed and predicting no change gives 1.03", "least_change_taken_as_resolved": "0.65 eV"}}, "failed": {"barrier for electrons": "an error in a change of 1.63 eV, against a bar of 0.50 and 1.60 for predicting no change"}}, "known_limit": "Against 12 measured cases on GaN and SiC, ten of this method's conduction edges were within about 0.8 eV, as often high as low. MgO's was about 3 eV too low, and that of an oxide of Al and Ti 1.5 eV too high. So a change in the barrier for electrons between insulators was no better than predicting none.", "caveats": ["By our own rule, a cell is partly crystallised if its cations' strongest Bragg peak is over half a perfect crystal's. Glassy ones have 0.15 to 0.4 of it, and some lie between.", "The hybrid's gaps of these glasses can miss those of real films by about 2 eV either way. Silica's is 9.9 eV against a measured 8.9 (Afanas'ev and Stesmans, 2000), and MgO's barriers on GaN are 2.3 eV for holes and 0.1 for electrons, against a measured 1.2 and 2.8 (Supardan and colleagues, 2019)."], "against_photoemission": "This very pair wasn't compared. In the check's ZrO₂ on GaN, the insulator's conduction edge over the channel's valence edge is 0.32 eV below one group's measured value, and the barrier for holes is 0.75 eV above one group's measured value. This design may miss by another amount.", "quench_ps": 13.8, "partly_crystallised": false, "strongest_bragg_peak_of_the_cations": 0.212, "barriers_ev": {"electrons": 0.727, "holes": 1.372}, "r2scan_gap_at_one_k_point_ev": 2.208, "largest_force_left_ev_angstrom": 0.082, "structure_from_learned_potential": {"lattice_angstrom": [[9.567, 5.524, 0.0], [-9.567, 5.524, 0.0], [0.0, 0.0, 47.276]], "sites_fractional": [["Ga", 0.0021, 0.5009, 0.5928], ["Ga", 0.1673, 0.8345, 0.5932], ["Ga", 0.0021, 0.0004, 0.5951], ["Ga", 0.1702, 0.3385, 0.5949], ["Ga", 0.3369, 0.6718, 0.5947], ["Ga", 0.3355, 0.1691, 0.5922], ["Ga", 0.5029, 0.497, 0.5937], ["Ga", 0.6684, 0.8288, 0.5937], ["Ga", 0.5038, 0.0029, 0.592], ["Ga", 0.6692, 0.3359, 0.5898], ["Ga", 0.8355, 0.6643, 0.593], ["Ga", 0.8332, 0.1656, 0.5932], ["N", 0.1696, 0.6689, 0.58], ["N", 0.3341, 0.9994, 0.5797], ["N", 0.1665, 0.1698, 0.5809], ["N", 0.3382, 0.5051, 0.5809], ["N", 0.5034, 0.8345, 0.5802], ["N", 0.501, 0.3337, 0.5778], ["N", 0.6693, 0.6636, 0.5793], ["N", 0.8346, 0.9978, 0.5806], ["N", 0.6679, 0.1666, 0.5786], ["N", 0.8389, 0.5022, 0.5784], ["N", 0.0021, 0.8338, 0.5799], ["N", 0.0011, 0.3328, 0.5802], ["Ga", 0.1673, 0.6671, 0.5388], ["Ga", 0.3333, 0.9998, 0.5385], ["Ga", 0.1661, 0.1672, 0.5393], ["Ga", 0.3343, 0.5008, 0.5393], ["Ga", 0.5004, 0.8328, 0.5389], ["Ga", 0.4999, 0.3339, 0.5377], ["Ga", 0.6669, 0.6659, 0.5387], ["Ga", 0.8336, 0.9992, 0.5392], ["Ga", 0.6669, 0.1663, 0.5379], ["Ga", 0.8346, 0.5011, 0.5379], ["Ga", 0.0002, 0.8335, 0.5388], ["Ga", 0.0003, 0.3332, 0.5389], ["N", 0.0, 0.5, 0.525], ["N", 0.1667, 0.8333, 0.525], ["N", 0.0, 0.0, 0.525], ["N", 0.1667, 0.3333, 0.525], ["N", 0.3333, 0.6667, 0.525], ["N", 0.3333, 0.1667, 0.525], ["N", 0.5, 0.5, 0.525], ["N", 0.6667, 0.8333, 0.525], ["N", 0.5, 0.0, 0.525], ["N", 0.6667, 0.3333, 0.525], ["N", 0.8333, 0.6667, 0.525], ["N", 0.8333, 0.1667, 0.525], ["Ga", 0.0, 0.5, 0.4836], ["Ga", 0.1667, 0.8333, 0.4836], ["Ga", 0.0, 0.0, 0.4836], ["Ga", 0.1667, 0.3333, 0.4836], ["Ga", 0.3333, 0.6667, 0.4836], ["Ga", 0.3333, 0.1667, 0.4836], ["Ga", 0.5, 0.5, 0.4836], ["Ga", 0.6667, 0.8333, 0.4836], ["Ga", 0.5, 0.0, 0.4836], ["Ga", 0.6667, 0.3333, 0.4836], ["Ga", 0.8333, 0.6667, 0.4836], ["Ga", 0.8333, 0.1667, 0.4836], ["N", 0.1667, 0.6667, 0.4701], ["N", 0.3333, 1.0, 0.4701], ["N", 0.1667, 0.1667, 0.4701], ["N", 0.3333, 0.5, 0.4701], ["N", 0.5, 0.8333, 0.4701], ["N", 0.5, 0.3333, 0.4701], ["N", 0.6667, 0.6667, 0.4701], ["N", 0.8333, 1.0, 0.4701], ["N", 0.6667, 0.1667, 0.4701], ["N", 0.8333, 0.5, 0.4701], ["N", 0.0, 0.8333, 0.4701], ["N", 1.0, 0.3333, 0.4701], ["Ga", 0.1667, 0.6667, 0.4287], ["Ga", 0.3333, 1.0, 0.4287], ["Ga", 0.1667, 0.1667, 0.4287], ["Ga", 0.3333, 0.5, 0.4287], ["Ga", 0.5, 0.8333, 0.4287], ["Ga", 0.5, 0.3333, 0.4287], ["Ga", 0.6667, 0.6667, 0.4287], ["Ga", 0.8333, 1.0, 0.4287], ["Ga", 0.6667, 0.1667, 0.4287], ["Ga", 0.8333, 0.5, 0.4287], ["Ga", 0.0, 0.8333, 0.4287], ["Ga", 1.0, 0.3333, 0.4287], ["N", 0.0, 0.5, 0.4151], ["N", 0.1667, 0.8333, 0.4151], ["N", 0.0, 0.0, 0.4151], ["N", 0.1667, 0.3333, 0.4151], ["N", 0.3333, 0.6667, 0.4151], ["N", 0.3333, 0.1667, 0.4151], ["N", 0.5, 0.5, 0.4151], ["N", 0.6667, 0.8333, 0.4151], ["N", 0.5, 0.0, 0.4151], ["N", 0.6667, 0.3333, 0.4151], ["N", 0.8333, 0.6667, 0.4151], ["N", 0.8333, 0.1667, 0.4151], ["Ga", 0.0, 0.5, 0.3737], ["Ga", 0.1667, 0.8333, 0.3737], ["Ga", 0.0, 0.0, 0.3737], ["Ga", 0.1667, 0.3333, 0.3737], ["Ga", 0.3333, 0.6667, 0.3737], ["Ga", 0.3333, 0.1667, 0.3737], ["Ga", 0.5, 0.5, 0.3737], ["Ga", 0.6667, 0.8333, 0.3737], ["Ga", 0.5, 0.0, 0.3737], ["Ga", 0.6667, 0.3333, 0.3737], ["Ga", 0.8333, 0.6667, 0.3737], ["Ga", 0.8333, 0.1667, 0.3737], ["N", 0.1667, 0.6667, 0.3602], ["N", 0.3333, 1.0, 0.3602], ["N", 0.1667, 0.1667, 0.3602], ["N", 0.3333, 0.5, 0.3602], ["N", 0.5, 0.8333, 0.3602], ["N", 0.5, 0.3333, 0.3602], ["N", 0.6667, 0.6667, 0.3602], ["N", 0.8333, 1.0, 0.3602], ["N", 0.6667, 0.1667, 0.3602], ["N", 0.8333, 0.5, 0.3602], ["N", 0.0, 0.8333, 0.3602], ["N", 1.0, 0.3333, 0.3602], ["H", 0.3333, 1.0, 0.3386], ["H", 0.1667, 0.1667, 0.3386], ["H", 0.3333, 0.5, 0.3386], ["H", 0.5, 0.8333, 0.3386], ["H", 0.6667, 0.6667, 0.3386], ["H", 0.6667, 0.1667, 0.3386], ["H", 0.8333, 0.5, 0.3386], ["H", 0.0, 0.8333, 0.3386], ["H", 1.0, 0.3333, 0.3386], ["Ga", 0.987, 0.4861, 0.0], ["Ga", 0.1685, 0.8377, 1.0], ["Ga", 0.0042, 0.0027, 0.9986], ["Ga", 0.1676, 0.3317, 0.0013], ["Ga", 0.329, 0.6656, 0.9993], ["Ga", 0.3382, 0.1698, 0.9977], ["Ga", 0.4947, 0.4999, 0.0005], ["Ga", 0.667, 0.8357, 0.0066], ["Ga", 0.5107, 0.0138, 0.9975], ["Ga", 0.6697, 0.3434, 0.0006], ["Ga", 0.8399, 0.6701, 0.0007], ["Ga", 0.8406, 0.1698, 0.0023], ["N", 0.1588, 0.6631, 0.0116], ["N", 0.341, 0.0044, 0.0126], ["N", 0.1709, 0.1656, 0.0133], ["N", 0.3321, 0.5025, 0.0146], ["N", 0.4993, 0.8382, 0.012], ["N", 0.4991, 0.3355, 0.0137], ["N", 0.6671, 0.6669, 0.0126], ["N", 0.8369, 0.9984, 0.0146], ["N", 0.6737, 0.1756, 0.0142], ["N", 0.8329, 0.5042, 0.0153], ["N", 0.0025, 0.8385, 0.014], ["N", 0.0048, 0.3327, 0.0158], ["Ga", 0.1647, 0.6659, 0.0539], ["Ga", 0.335, 0.0016, 0.054], ["Ga", 0.1678, 0.1663, 0.0544], ["Ga", 0.3328, 0.5, 0.0552], ["Ga", 0.4979, 0.8344, 0.0548], ["Ga", 0.4993, 0.3326, 0.0547], ["Ga", 0.6668, 0.6648, 0.0553], ["Ga", 0.836, 0.0012, 0.0559], ["Ga", 0.6673, 0.168, 0.0549], ["Ga", 0.8333, 0.4999, 0.0555], ["Ga", 0.0007, 0.8346, 0.0548], ["Ga", 0.0011, 0.3339, 0.0559], ["N", 0.0, 0.5, 0.0685], ["N", 0.1667, 0.8333, 0.0685], ["N", 0.0, 0.0, 0.0685], ["N", 0.1667, 0.3333, 0.0685], ["N", 0.3333, 0.6667, 0.0685], ["N", 0.3333, 0.1667, 0.0685], ["N", 0.5, 0.5, 0.0685], ["N", 0.6667, 0.8333, 0.0685], ["N", 0.5, 0.0, 0.0685], ["N", 0.6667, 0.3333, 0.0685], ["N", 0.8333, 0.6667, 0.0685], ["N", 0.8333, 0.1667, 0.0685], ["Ga", 0.0, 0.5, 0.1099], ["Ga", 0.1667, 0.8333, 0.1099], ["Ga", 0.0, 0.0, 0.1099], ["Ga", 0.1667, 0.3333, 0.1099], ["Ga", 0.3333, 0.6667, 0.1099], ["Ga", 0.3333, 0.1667, 0.1099], ["Ga", 0.5, 0.5, 0.1099], ["Ga", 0.6667, 0.8333, 0.1099], ["Ga", 0.5, 0.0, 0.1099], ["Ga", 0.6667, 0.3333, 0.1099], ["Ga", 0.8333, 0.6667, 0.1099], ["Ga", 0.8333, 0.1667, 0.1099], ["N", 0.1667, 0.6667, 0.1234], ["N", 0.3333, 1.0, 0.1234], ["N", 0.1667, 0.1667, 0.1234], ["N", 0.3333, 0.5, 0.1234], ["N", 0.5, 0.8333, 0.1234], ["N", 0.5, 0.3333, 0.1234], ["N", 0.6667, 0.6667, 0.1234], ["N", 0.8333, 1.0, 0.1234], ["N", 0.6667, 0.1667, 0.1234], ["N", 0.8333, 0.5, 0.1234], ["N", 0.0, 0.8333, 0.1234], ["N", 1.0, 0.3333, 0.1234], ["Ga", 0.1667, 0.6667, 0.1648], ["Ga", 0.3333, 1.0, 0.1648], ["Ga", 0.1667, 0.1667, 0.1648], ["Ga", 0.3333, 0.5, 0.1648], ["Ga", 0.5, 0.8333, 0.1648], ["Ga", 0.5, 0.3333, 0.1648], ["Ga", 0.6667, 0.6667, 0.1648], ["Ga", 0.8333, 1.0, 0.1648], ["Ga", 0.6667, 0.1667, 0.1648], ["Ga", 0.8333, 0.5, 0.1648], ["Ga", 0.0, 0.8333, 0.1648], ["Ga", 1.0, 0.3333, 0.1648], ["N", 0.0, 0.5, 0.1784], ["N", 0.1667, 0.8333, 0.1784], ["N", 0.0, 0.0, 0.1784], ["N", 0.1667, 0.3333, 0.1784], ["N", 0.3333, 0.6667, 0.1784], ["N", 0.3333, 0.1667, 0.1784], ["N", 0.5, 0.5, 0.1784], ["N", 0.6667, 0.8333, 0.1784], ["N", 0.5, 0.0, 0.1784], ["N", 0.6667, 0.3333, 0.1784], ["N", 0.8333, 0.6667, 0.1784], ["N", 0.8333, 0.1667, 0.1784], ["Ga", 0.0, 0.5, 0.2197], ["Ga", 0.1667, 0.8333, 0.2197], ["Ga", 0.0, 0.0, 0.2197], ["Ga", 0.1667, 0.3333, 0.2197], ["Ga", 0.3333, 0.6667, 0.2197], ["Ga", 0.3333, 0.1667, 0.2197], ["Ga", 0.5, 0.5, 0.2197], ["Ga", 0.6667, 0.8333, 0.2197], ["Ga", 0.5, 0.0, 0.2197], ["Ga", 0.6667, 0.3333, 0.2197], ["Ga", 0.8333, 0.6667, 0.2197], ["Ga", 0.8333, 0.1667, 0.2197], ["N", 0.1667, 0.6667, 0.2333], ["N", 0.3333, 1.0, 0.2333], ["N", 0.1667, 0.1667, 0.2333], ["N", 0.3333, 0.5, 0.2333], ["N", 0.5, 0.8333, 0.2333], ["N", 0.5, 0.3333, 0.2333], ["N", 0.6667, 0.6667, 0.2333], ["N", 0.8333, 1.0, 0.2333], ["N", 0.6667, 0.1667, 0.2333], ["N", 0.8333, 0.5, 0.2333], ["N", 0.0, 0.8333, 0.2333], ["N", 1.0, 0.3333, 0.2333], ["H", 0.3333, 1.0, 0.2549], ["H", 0.1667, 0.1667, 0.2549], ["H", 0.3333, 0.5, 0.2549], ["H", 0.5, 0.8333, 0.2549], ["H", 0.6667, 0.6667, 0.2549], ["H", 0.6667, 0.1667, 0.2549], ["H", 0.8333, 0.5, 0.2549], ["H", 0.0, 0.8333, 0.2549], ["H", 1.0, 0.3333, 0.2549], ["O", 0.7963, 0.1877, 0.9162], ["O", 0.5016, 0.9912, 0.6321], ["Zr", 0.3881, 0.5475, 0.8727], ["O", 0.8362, 0.1, 0.6899], ["O", 0.1676, 0.1182, 0.7864], ["O", 0.3172, 0.6976, 0.6339], ["Zr", 0.9538, 0.4084, 0.7654], ["O", 0.0951, 0.3484, 0.7892], ["O", 0.1162, 0.741, 0.8384], ["O", 0.6855, 0.3497, 0.6279], ["Zr", 0.9219, 0.58, 0.8348], ["O", 0.9691, 0.382, 0.6791], ["O", 0.3179, 0.6528, 0.845], ["O", 0.8914, 0.4582, 0.9142], ["Zr", 0.975, 0.8237, 0.6581], ["Zr", 0.1598, 0.4829, 0.8244], ["Nb", 0.6282, 0.2025, 0.8104], ["Nb", 0.6401, 0.6473, 0.6578], ["O", 0.0054, 0.5157, 0.8034], ["O", 0.3662, 0.1869, 0.6296], ["O", 0.5205, 0.48, 0.6322], ["O", 0.3444, 0.9366, 0.86], ["O", 0.582, 0.1766, 0.8499], ["O", 0.4055, 0.446, 0.9087], ["O", 0.3633, 0.0472, 0.6756], ["O", 0.3069, 0.1114, 0.7358], ["Nb", 0.2498, 0.1011, 0.6997], ["O", 0.108, 0.9063, 0.6943], ["Zr", 0.9083, 0.6494, 0.9248], ["O", 0.9638, 0.2644, 0.7386], ["O", 0.0738, 0.9684, 0.8595], ["O", 0.1082, 0.1526, 0.7015], ["O", 0.7648, 0.6375, 0.8332], ["O", 0.1803, 0.8945, 0.9632], ["Zr", 0.3396, 0.0949, 0.7774], ["O", 0.0057, 0.9747, 0.633], ["O", 0.1127, 0.689, 0.9076], ["O", 0.2821, 0.6411, 0.7919], ["O", 0.5729, 0.7774, 0.7799], ["O", 0.2504, 0.7276, 0.685], ["O", 0.0647, 0.5587, 0.7394], ["Zr", 0.396, 0.4733, 0.7115], ["O", 0.8538, 0.0157, 0.7771], ["Zr", 0.5085, 0.3678, 0.9346], ["Nb", 0.3387, 0.8735, 0.6547], ["Nb", 0.7374, 0.2311, 0.9475], ["O", 0.0101, 0.4702, 0.8572], ["O", 0.9995, 0.1421, 0.8311], ["O", 0.6468, 0.3554, 0.961], ["O", 0.1812, 0.3858, 0.6326], ["Zr", 0.1065, 0.1544, 0.87], ["O", 0.2847, 0.0036, 0.9055], ["O", 0.569, 0.073, 0.9609], ["O", 0.6442, 0.7773, 0.6312], ["Zr", 0.9789, 0.1651, 0.9315], ["O", 0.9045, 0.6619, 0.8757], ["O", 0.7999, 0.7816, 0.6777], ["O", 0.3855, 0.2995, 0.6895], ["Nb", 0.0221, 0.1495, 0.7935], ["O", 0.0831, 0.3721, 0.9175], ["O", 0.8068, 0.1478, 0.6311], ["O", 0.9381, 0.094, 0.892], ["O", 0.1523, 0.3227, 0.9629], ["Zr", 0.5144, 0.2978, 0.6555], ["O", 0.3444, 0.1854, 0.9574], ["Nb", 0.4361, 0.1323, 0.8771], ["Zr", 0.3411, 0.8341, 0.8244], ["O", 0.8339, 0.1283, 0.9645], ["O", 0.8702, 0.6665, 0.9634], ["O", 0.4059, 0.6622, 0.7325], ["O", 0.1653, 0.1661, 0.9147], ["O", 0.5105, 0.9067, 0.6811], ["O", 0.4721, 0.2586, 0.8044], ["O", 0.6571, 0.5758, 0.78], ["Zr", 0.8364, 0.4573, 0.6592], ["O", 0.3622, 0.4395, 0.754], ["O", 0.288, 0.8526, 0.7333], ["O", 0.6763, 0.493, 0.6721], ["O", 0.8913, 0.3825, 0.9683], ["O", 0.2095, 0.3802, 0.8556], ["O", 0.6027, 0.5224, 0.7227], ["Zr", 0.5757, 0.4653, 0.8157], ["O", 0.5485, 0.9724, 0.8143], ["O", 0.4164, 0.5108, 0.8115], ["O", 0.8442, 0.6564, 0.6323], ["O", 0.5399, 0.1162, 0.7745], ["Nb", 0.0598, 0.5048, 0.8968], ["O", 0.0199, 0.0272, 0.9592], ["Zr", 0.0828, 0.7188, 0.7165], ["O", 0.0196, 0.8599, 0.915], ["Nb", 0.1738, 0.0173, 0.9368], ["O", 0.9172, 0.7097, 0.7388], ["O", 0.6972, 0.562, 0.9121], ["O", 0.3215, 0.6469, 0.9614], ["Nb", 0.0034, 0.2515, 0.7014], ["O", 0.275, 0.919, 0.7956], ["Nb", 0.4261, 0.8281, 0.7174], ["Zr", 0.1676, 0.5141, 0.6574], ["O", 0.0076, 0.5122, 0.632], ["O", 0.3322, 0.2023, 0.8644], ["O", 0.5417, 0.4693, 0.8596], ["Nb", 0.7417, 0.5593, 0.7471], ["O", 0.968, 0.6373, 0.6815], ["O", 0.2052, 0.4243, 0.6941], ["O", 0.4913, 0.6193, 0.681], ["O", 0.1787, 0.8468, 0.6342], ["Nb", 0.4152, 0.6021, 0.7765], ["Zr", 0.1313, 0.8483, 0.8769], ["Zr", 0.2905, 0.487, 0.939], ["O", 0.6711, 0.2497, 0.675], ["Nb", 0.7029, 0.6281, 0.8735], ["O", 0.2801, 0.5896, 0.9008], ["Zr", 0.6869, 0.0871, 0.6633], ["Zr", 0.6579, 0.9888, 0.7767], ["O", 0.7889, 0.208, 0.7941], ["O", 0.7766, 0.4132, 0.7543], ["O", 0.5852, 0.9551, 0.737], ["O", 0.4646, 0.4863, 0.962], ["O", 0.7337, 0.403, 0.8181], ["O", 0.5437, 0.2422, 0.9079], ["O", 0.605, 0.7201, 0.876]]}, "structure_after_r2scan": {"lattice_angstrom": [[9.567, 5.524, 0.0], [-9.567, 5.524, 0.0], [0.0, 0.0, 47.276]], "sites_fractional": [["Ga", 0.9995, 0.4995, 0.5927], ["Ga", 0.1653, 0.8332, 0.593], ["Ga", 0.0006, 0.9995, 0.5951], ["Ga", 0.1679, 0.3374, 0.5947], ["Ga", 0.3344, 0.6701, 0.5944], ["Ga", 0.3341, 0.168, 0.5922], ["Ga", 0.5014, 0.4964, 0.5935], ["Ga", 0.6662, 0.8275, 0.5937], ["Ga", 0.5015, 0.0015, 0.5919], ["Ga", 0.6678, 0.3351, 0.5898], ["Ga", 0.8335, 0.664, 0.5929], ["Ga", 0.8309, 0.1641, 0.5933], ["N", 0.1673, 0.6674, 0.58], ["N", 0.3324, 0.9982, 0.5797], ["N", 0.1652, 0.169, 0.581], ["N", 0.3365, 0.504, 0.5809], ["N", 0.5014, 0.8333, 0.5803], ["N", 0.4997, 0.3331, 0.5779], ["N", 0.6674, 0.663, 0.5793], ["N", 0.8328, 0.9966, 0.5807], ["N", 0.6659, 0.1656, 0.5788], ["N", 0.8371, 0.5018, 0.5785], ["N", 0.0005, 0.8332, 0.58], ["N", 0.9988, 0.3316, 0.5802], ["Ga", 0.1669, 0.6669, 0.5387], ["Ga", 0.3331, 0.9997, 0.5384], ["Ga", 0.1658, 0.1671, 0.5393], ["Ga", 0.334, 0.5007, 0.5393], ["Ga", 0.5002, 0.8328, 0.5388], ["Ga", 0.4997, 0.3338, 0.5377], ["Ga", 0.6667, 0.6659, 0.5386], ["Ga", 0.8334, 0.9992, 0.5392], ["Ga", 0.6667, 0.1662, 0.538], ["Ga", 0.8345, 0.5011, 0.5379], ["Ga", 1.0, 0.8335, 0.5388], ["Ga", 0.9999, 0.333, 0.5389], ["N", 0.0, 0.5, 0.525], ["N", 0.1667, 0.8333, 0.525], ["N", 0.0, 0.0, 0.525], ["N", 0.1667, 0.3333, 0.525], ["N", 0.3333, 0.6667, 0.525], ["N", 0.3333, 0.1667, 0.525], ["N", 0.5, 0.5, 0.525], ["N", 0.6667, 0.8333, 0.525], ["N", 0.5, 0.0, 0.525], ["N", 0.6667, 0.3333, 0.525], ["N", 0.8333, 0.6667, 0.525], ["N", 0.8333, 0.1667, 0.525], ["Ga", 0.0, 0.5, 0.4836], ["Ga", 0.1667, 0.8333, 0.4836], ["Ga", 0.0, 0.0, 0.4836], ["Ga", 0.1667, 0.3333, 0.4836], ["Ga", 0.3333, 0.6667, 0.4836], ["Ga", 0.3333, 0.1667, 0.4836], ["Ga", 0.5, 0.5, 0.4836], ["Ga", 0.6667, 0.8333, 0.4836], ["Ga", 0.5, 0.0, 0.4836], ["Ga", 0.6667, 0.3333, 0.4836], ["Ga", 0.8333, 0.6667, 0.4836], ["Ga", 0.8333, 0.1667, 0.4836], ["N", 0.1667, 0.6667, 0.4701], ["N", 0.3333, 1.0, 0.4701], ["N", 0.1667, 0.1667, 0.4701], ["N", 0.3333, 0.5, 0.4701], ["N", 0.5, 0.8333, 0.4701], ["N", 0.5, 0.3333, 0.4701], ["N", 0.6667, 0.6667, 0.4701], ["N", 0.8333, 1.0, 0.4701], ["N", 0.6667, 0.1667, 0.4701], ["N", 0.8333, 0.5, 0.4701], ["N", 0.0, 0.8333, 0.4701], ["N", 1.0, 0.3333, 0.4701], ["Ga", 0.1667, 0.6667, 0.4287], ["Ga", 0.3333, 1.0, 0.4287], ["Ga", 0.1667, 0.1667, 0.4287], ["Ga", 0.3333, 0.5, 0.4287], ["Ga", 0.5, 0.8333, 0.4287], ["Ga", 0.5, 0.3333, 0.4287], ["Ga", 0.6667, 0.6667, 0.4287], ["Ga", 0.8333, 1.0, 0.4287], ["Ga", 0.6667, 0.1667, 0.4287], ["Ga", 0.8333, 0.5, 0.4287], ["Ga", 0.0, 0.8333, 0.4287], ["Ga", 1.0, 0.3333, 0.4287], ["N", 0.0, 0.5, 0.4151], ["N", 0.1667, 0.8333, 0.4151], ["N", 0.0, 0.0, 0.4151], ["N", 0.1667, 0.3333, 0.4151], ["N", 0.3333, 0.6667, 0.4151], ["N", 0.3333, 0.1667, 0.4151], ["N", 0.5, 0.5, 0.4151], ["N", 0.6667, 0.8333, 0.4151], ["N", 0.5, 0.0, 0.4151], ["N", 0.6667, 0.3333, 0.4151], ["N", 0.8333, 0.6667, 0.4151], ["N", 0.8333, 0.1667, 0.4151], ["Ga", 0.0, 0.5, 0.3737], ["Ga", 0.1667, 0.8333, 0.3737], ["Ga", 0.0, 0.0, 0.3737], ["Ga", 0.1667, 0.3333, 0.3737], ["Ga", 0.3333, 0.6667, 0.3737], ["Ga", 0.3333, 0.1667, 0.3737], ["Ga", 0.5, 0.5, 0.3737], ["Ga", 0.6667, 0.8333, 0.3737], ["Ga", 0.5, 0.0, 0.3737], ["Ga", 0.6667, 0.3333, 0.3737], ["Ga", 0.8333, 0.6667, 0.3737], ["Ga", 0.8333, 0.1667, 0.3737], ["N", 0.1667, 0.6667, 0.3602], ["N", 0.3333, 1.0, 0.3602], ["N", 0.1667, 0.1667, 0.3602], ["N", 0.3333, 0.5, 0.3602], ["N", 0.5, 0.8333, 0.3602], ["N", 0.5, 0.3333, 0.3602], ["N", 0.6667, 0.6667, 0.3602], ["N", 0.8333, 1.0, 0.3602], ["N", 0.6667, 0.1667, 0.3602], ["N", 0.8333, 0.5, 0.3602], ["N", 0.0, 0.8333, 0.3602], ["N", 1.0, 0.3333, 0.3602], ["H", 0.3333, 1.0, 0.3386], ["H", 0.1667, 0.1667, 0.3386], ["H", 0.3333, 0.5, 0.3386], ["H", 0.5, 0.8333, 0.3386], ["H", 0.6667, 0.6667, 0.3386], ["H", 0.6667, 0.1667, 0.3386], ["H", 0.8333, 0.5, 0.3386], ["H", 0.0, 0.8333, 0.3386], ["H", 1.0, 0.3333, 0.3386], ["Ga", 0.9847, 0.4847, 0.9998], ["Ga", 0.1671, 0.8357, 0.0004], ["Ga", 0.0019, 0.0008, 0.9991], ["Ga", 0.1654, 0.3301, 0.0014], ["Ga", 0.3265, 0.6636, 0.9993], ["Ga", 0.335, 0.1675, 0.9979], ["Ga", 0.4925, 0.4983, 0.0002], ["Ga", 0.6655, 0.8346, 0.0063], ["Ga", 0.5096, 0.0133, 0.9974], ["Ga", 0.6675, 0.3423, 0.0002], ["Ga", 0.8377, 0.6688, 0.0007], ["Ga", 0.8385, 0.1689, 0.0024], ["N", 0.1572, 0.6617, 0.0119], ["N", 0.3396, 0.0033, 0.0126], ["N", 0.1688, 0.164, 0.0135], ["N", 0.3305, 0.501, 0.0146], ["N", 0.4976, 0.837, 0.0118], ["N", 0.4969, 0.334, 0.0135], ["N", 0.6648, 0.6657, 0.0126], ["N", 0.8352, 0.9976, 0.0145], ["N", 0.6723, 0.1751, 0.0141], ["N", 0.8309, 0.5027, 0.0151], ["N", 0.0009, 0.8368, 0.0141], ["N", 0.003, 0.3319, 0.0156], ["Ga", 0.1643, 0.6654, 0.054], ["Ga", 0.3348, 0.0015, 0.0541], ["Ga", 0.1676, 0.1663, 0.0546], ["Ga", 0.3326, 0.4998, 0.0551], ["Ga", 0.4975, 0.8343, 0.0547], ["Ga", 0.4991, 0.3325, 0.0546], ["Ga", 0.6665, 0.6646, 0.0552], ["Ga", 0.8357, 0.0012, 0.0559], ["Ga", 0.6671, 0.1682, 0.0548], ["Ga", 0.833, 0.4996, 0.0554], ["Ga", 0.0004, 0.8343, 0.0549], ["Ga", 0.001, 0.3339, 0.0558], ["N", 0.0, 0.5, 0.0685], ["N", 0.1667, 0.8333, 0.0685], ["N", 0.0, 0.0, 0.0685], ["N", 0.1667, 0.3333, 0.0685], ["N", 0.3333, 0.6667, 0.0685], ["N", 0.3333, 0.1667, 0.0685], ["N", 0.5, 0.5, 0.0685], ["N", 0.6667, 0.8333, 0.0685], ["N", 0.5, 0.0, 0.0685], ["N", 0.6667, 0.3333, 0.0685], ["N", 0.8333, 0.6667, 0.0685], ["N", 0.8333, 0.1667, 0.0685], ["Ga", 0.0, 0.5, 0.1099], ["Ga", 0.1667, 0.8333, 0.1099], ["Ga", 0.0, 0.0, 0.1099], ["Ga", 0.1667, 0.3333, 0.1099], ["Ga", 0.3333, 0.6667, 0.1099], ["Ga", 0.3333, 0.1667, 0.1099], ["Ga", 0.5, 0.5, 0.1099], ["Ga", 0.6667, 0.8333, 0.1099], ["Ga", 0.5, 0.0, 0.1099], ["Ga", 0.6667, 0.3333, 0.1099], ["Ga", 0.8333, 0.6667, 0.1099], ["Ga", 0.8333, 0.1667, 0.1099], ["N", 0.1667, 0.6667, 0.1234], ["N", 0.3333, 1.0, 0.1234], ["N", 0.1667, 0.1667, 0.1234], ["N", 0.3333, 0.5, 0.1234], ["N", 0.5, 0.8333, 0.1234], ["N", 0.5, 0.3333, 0.1234], ["N", 0.6667, 0.6667, 0.1234], ["N", 0.8333, 1.0, 0.1234], ["N", 0.6667, 0.1667, 0.1234], ["N", 0.8333, 0.5, 0.1234], ["N", 0.0, 0.8333, 0.1234], ["N", 1.0, 0.3333, 0.1234], ["Ga", 0.1667, 0.6667, 0.1648], ["Ga", 0.3333, 1.0, 0.1648], ["Ga", 0.1667, 0.1667, 0.1648], ["Ga", 0.3333, 0.5, 0.1648], ["Ga", 0.5, 0.8333, 0.1648], ["Ga", 0.5, 0.3333, 0.1648], ["Ga", 0.6667, 0.6667, 0.1648], ["Ga", 0.8333, 1.0, 0.1648], ["Ga", 0.6667, 0.1667, 0.1648], ["Ga", 0.8333, 0.5, 0.1648], ["Ga", 0.0, 0.8333, 0.1648], ["Ga", 1.0, 0.3333, 0.1648], ["N", 0.0, 0.5, 0.1784], ["N", 0.1667, 0.8333, 0.1784], ["N", 0.0, 0.0, 0.1784], ["N", 0.1667, 0.3333, 0.1784], ["N", 0.3333, 0.6667, 0.1784], ["N", 0.3333, 0.1667, 0.1784], ["N", 0.5, 0.5, 0.1784], ["N", 0.6667, 0.8333, 0.1784], ["N", 0.5, 0.0, 0.1784], ["N", 0.6667, 0.3333, 0.1784], ["N", 0.8333, 0.6667, 0.1784], ["N", 0.8333, 0.1667, 0.1784], ["Ga", 0.0, 0.5, 0.2197], ["Ga", 0.1667, 0.8333, 0.2197], ["Ga", 0.0, 0.0, 0.2197], ["Ga", 0.1667, 0.3333, 0.2197], ["Ga", 0.3333, 0.6667, 0.2197], ["Ga", 0.3333, 0.1667, 0.2197], ["Ga", 0.5, 0.5, 0.2197], ["Ga", 0.6667, 0.8333, 0.2197], ["Ga", 0.5, 0.0, 0.2197], ["Ga", 0.6667, 0.3333, 0.2197], ["Ga", 0.8333, 0.6667, 0.2197], ["Ga", 0.8333, 0.1667, 0.2197], ["N", 0.1667, 0.6667, 0.2333], ["N", 0.3333, 1.0, 0.2333], ["N", 0.1667, 0.1667, 0.2333], ["N", 0.3333, 0.5, 0.2333], ["N", 0.5, 0.8333, 0.2333], ["N", 0.5, 0.3333, 0.2333], ["N", 0.6667, 0.6667, 0.2333], ["N", 0.8333, 1.0, 0.2333], ["N", 0.6667, 0.1667, 0.2333], ["N", 0.8333, 0.5, 0.2333], ["N", 0.0, 0.8333, 0.2333], ["N", 1.0, 0.3333, 0.2333], ["H", 0.3333, 1.0, 0.2549], ["H", 0.1667, 0.1667, 0.2549], ["H", 0.3333, 0.5, 0.2549], ["H", 0.5, 0.8333, 0.2549], ["H", 0.6667, 0.6667, 0.2549], ["H", 0.6667, 0.1667, 0.2549], ["H", 0.8333, 0.5, 0.2549], ["H", 0.0, 0.8333, 0.2549], ["H", 1.0, 0.3333, 0.2549], ["O", 0.7869, 0.1754, 0.9158], ["O", 0.4949, 0.987, 0.632], ["Zr", 0.3741, 0.5348, 0.8727], ["O", 0.8298, 0.0969, 0.6901], ["O", 0.1538, 0.1061, 0.7842], ["O", 0.3113, 0.6938, 0.6338], ["Zr", 0.9449, 0.4014, 0.7652], ["O", 0.0824, 0.3389, 0.7906], ["O", 0.1059, 0.7253, 0.8392], ["O", 0.6822, 0.3496, 0.6279], ["Zr", 0.9075, 0.5705, 0.8352], ["O", 0.9608, 0.3763, 0.6794], ["O", 0.3065, 0.6397, 0.8452], ["O", 0.8725, 0.4405, 0.9145], ["Zr", 0.9716, 0.8222, 0.658], ["Zr", 0.1418, 0.473, 0.8253], ["Nb", 0.6155, 0.1899, 0.8111], ["Nb", 0.6381, 0.6474, 0.6578], ["O", 0.9887, 0.5055, 0.8036], ["O", 0.3636, 0.1825, 0.6296], ["O", 0.5177, 0.4791, 0.6321], ["O", 0.3324, 0.9231, 0.8606], ["O", 0.5692, 0.1616, 0.8505], ["O", 0.393, 0.4342, 0.9089], ["O", 0.3512, 0.0356, 0.6759], ["O", 0.307, 0.1104, 0.7354], ["Nb", 0.2442, 0.0961, 0.6996], ["O", 0.0978, 0.9014, 0.6951], ["Zr", 0.8933, 0.6356, 0.9249], ["O", 0.9587, 0.2566, 0.7396], ["O", 0.069, 0.9561, 0.8598], ["O", 0.1021, 0.1487, 0.7015], ["O", 0.7516, 0.6295, 0.8335], ["O", 0.1749, 0.8839, 0.9633], ["Zr", 0.3286, 0.0846, 0.7772], ["O", 0.0023, 0.974, 0.6332], ["O", 0.0961, 0.6705, 0.908], ["O", 0.266, 0.6305, 0.7925], ["O", 0.5579, 0.7658, 0.779], ["O", 0.2437, 0.7235, 0.6852], ["O", 0.0556, 0.5515, 0.7393], ["Zr", 0.3872, 0.4673, 0.7112], ["O", 0.8405, 0.0051, 0.7771], ["Zr", 0.497, 0.3568, 0.9348], ["Nb", 0.3323, 0.8675, 0.6545], ["Nb", 0.7358, 0.2302, 0.9467], ["O", 0.993, 0.4562, 0.8577], ["O", 0.9933, 0.1231, 0.8304], ["O", 0.6406, 0.3511, 0.9607], ["O", 0.1751, 0.3836, 0.6324], ["Zr", 0.0975, 0.1413, 0.8698], ["O", 0.2767, 0.9903, 0.9063], ["O", 0.5684, 0.0736, 0.9609], ["O", 0.641, 0.7768, 0.6313], ["Zr", 0.9705, 0.1514, 0.9316], ["O", 0.8915, 0.6522, 0.8761], ["O", 0.7965, 0.7807, 0.6778], ["O", 0.3766, 0.2933, 0.6887], ["Nb", 0.0105, 0.1383, 0.7928], ["O", 0.0705, 0.3578, 0.9179], ["O", 0.7999, 0.1465, 0.6311], ["O", 0.9295, 0.0806, 0.8919], ["O", 0.1473, 0.3145, 0.963], ["Zr", 0.5105, 0.2997, 0.6552], ["O", 0.3357, 0.1762, 0.9577], ["Nb", 0.4267, 0.1194, 0.878], ["Zr", 0.3282, 0.8224, 0.8248], ["O", 0.8322, 0.129, 0.9646], ["O", 0.8594, 0.6619, 0.9632], ["O", 0.3961, 0.6556, 0.7321], ["O", 0.1568, 0.1534, 0.9148], ["O", 0.5034, 0.9022, 0.6811], ["O", 0.4615, 0.2481, 0.8043], ["O", 0.6516, 0.5642, 0.7801], ["Zr", 0.8309, 0.4517, 0.6594], ["O", 0.3467, 0.4314, 0.7537], ["O", 0.2784, 0.846, 0.7336], ["O", 0.6739, 0.4926, 0.6722], ["O", 0.8888, 0.3837, 0.9678], ["O", 0.1943, 0.3673, 0.8557], ["O", 0.588, 0.5059, 0.7231], ["Zr", 0.5654, 0.4557, 0.8157], ["O", 0.5353, 0.9607, 0.8146], ["O", 0.4095, 0.5039, 0.811], ["O", 0.8376, 0.6575, 0.6322], ["O", 0.5283, 0.1031, 0.7751], ["Nb", 0.0422, 0.4865, 0.8973], ["O", 0.0119, 0.0164, 0.9596], ["Zr", 0.074, 0.7142, 0.7166], ["O", 0.0108, 0.8478, 0.9156], ["Nb", 0.1653, 0.005, 0.9372], ["O", 0.9053, 0.7002, 0.7384], ["O", 0.6845, 0.5516, 0.9118], ["O", 0.3109, 0.6385, 0.9615], ["Nb", 0.9971, 0.2459, 0.702], ["O", 0.2638, 0.9105, 0.7965], ["Nb", 0.4169, 0.8218, 0.7173], ["Zr", 0.1597, 0.5095, 0.6573], ["O", 0.001, 0.5082, 0.632], ["O", 0.3244, 0.191, 0.8653], ["O", 0.5285, 0.4594, 0.8597], ["Nb", 0.7314, 0.5475, 0.7468], ["O", 0.9645, 0.6337, 0.6811], ["O", 0.1964, 0.4186, 0.6938], ["O", 0.4872, 0.6144, 0.6812], ["O", 0.1728, 0.8426, 0.634], ["Nb", 0.3986, 0.5917, 0.7765], ["Zr", 0.1219, 0.8345, 0.8777], ["Zr", 0.2807, 0.4791, 0.9391], ["O", 0.6615, 0.2448, 0.6748], ["Nb", 0.6885, 0.619, 0.8735], ["O", 0.2642, 0.5748, 0.9008], ["Zr", 0.6801, 0.0829, 0.6633], ["Zr", 0.6445, 0.9777, 0.7769], ["O", 0.7762, 0.1977, 0.7951], ["O", 0.7659, 0.4012, 0.7538], ["O", 0.5749, 0.9483, 0.737], ["O", 0.4581, 0.4806, 0.9618], ["O", 0.7202, 0.3909, 0.82], ["O", 0.5355, 0.2325, 0.9083], ["O", 0.5885, 0.7081, 0.8762]]}, "definitions": "The barrier for holes is the channel's valence edge less the insulator's, and that for electrons is the insulator's conduction edge less the channel's. By our own rule, the glass's valence edge passes over one filled level for every 20 anions, which in oxides usually puts it 0.2 to 0.7 eV under the highest, and with nitrogen can put it further. Its conduction edge passes over up to as many empty levels that are spread over fewer than ten atoms.", "run_times": ["r²SCAN and HSE06 on the channel's crystal (4 atoms): 11 s on 16 vCPUs (Intel Xeon).", "melt, quench and vibrations of the glass with PET-MAD, 6 runs (96 atoms): 1,374 to 2,342 s each on 4 vCPUs (AMD EPYC).", "r²SCAN relaxation of the glass in the DFT code, 6 runs (96 atoms): 196 to 757 s each on 16 vCPUs (Intel Xeon).", "levels of the glass in the DFT code, once with HSE06 and twice with dielectric-dependent PBE0, 6 runs (96 atoms): 239 to 352 s each on 16 vCPUs (AMD EPYC, Intel Xeon).", "melt and quench of the insulator on the channel with PET-MAD, 10 runs (289 atoms): 1,185 to 1,449 s each on 16 vCPUs (AMD EPYC).", "r²SCAN relaxation of the stack in the DFT code, 10 runs (379 atoms): 401 to 1,022 s each on 16 vCPUs (Intel Xeon)."]}